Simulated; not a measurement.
{"material": "amorphous SiO₂/largely crystalline HfO₂ with an oxide layer of 50% Mo and 50% Ti", "family": "dipole layers between amorphous silica and largely crystalline hafnia", "design": {"dopant": "Mo", "codopant": "Ti", "share": 50}, "added_cations_1e14_per_cm2": {"Mo": 3.63, "Ti": 3.63}, "method": "Learned potentials made this structure. NEP89 quenched the two films, and PET-MAD relaxed them, and then, with every mass set to 25 u, melted the middle of the stack at 5000 K, held it at 3200 K for 4.5 ps, cooled it to 1400 K in 9 ps and then to 100 K, and relaxed it. r²SCAN at 500 eV (PAW, Γ point, dipole correction) then relaxed it for up to 12 steps, towards 0.12 eV/Å. Atoms tagged 0 stayed where the potentials put them, and those tagged 2 moved as one body. The undoped stacks' and crystalline oxides' values were calculated beforehand in the DFT code, with the same PAW files. A threshold shift is the vacuum step of a blank, which is the same stack with a layer of HfO₂, less this stack's.", "check_against_measurements": "This method missed its check: for six elements, differences between mean shifts were 0.32 V off, where 0.25 was allowed and predicting no change gives 0.44. That supports a large change's direction, and not its size. The other quantities are unchecked. No measured shift was compared for Mo. Measured with Ti alone, in other stacks: about +0.25 V for 1 nm of its oxide (Maeng et al., Applied Physics Letters 96, 082905, 2010).", "limits": "There is no silicon channel, gate metal or fixed charge, and the layer was put at the interface by hand. The potentials have no explicit long-range electrostatics. PET-MAD's energies favour large dipoles more than r²SCAN's do, so it probably exaggerates differences between layers. The slab's free faces can set its gap. The melt's height is fixed by an assumed volume for each oxide, which the added thickness mostly repeats.", "note": "This is one small glass. Its step scatters from glass to glass by 0.6 to 1.2 V, depending on the layer, so only the mean of many is a prediction. A state's shares are as the DFT code divides it among the atoms, and another division would give other shares.", "zero_of_the_shifts": "The blank only adds HfO₂ to HfO₂, which should shift nothing, yet its vacuum step lies 0.26 ± 0.05 V from that of the stack with no layer, for an unknown cause. So the zero of these shifts is unsure by about that much, and those from the blank were mostly more negative than the measured ones.", "threshold_shift_of_all_cells_V": {"mean": -0.268, "standard_error": 0.067, "cells": 127, "mean_from_the_stack_with_no_layer": -0.002}, "r2SCAN": {"vacuum_step_hafnia_less_silica_eV": -1.355, "slab_gap_eV": 2.153, "highest_filled_state_shares": {"Si": 0.0, "O": 0.95, "Hf": 0.05, "Ti": 0.0, "Mo": 0.0}, "lowest_empty_state_shares": {"Si": 0.0, "O": 0.35, "Hf": 0.04, "Ti": 0.0, "Mo": 0.6}, "threshold_shift_V": -0.423, "largest_force_left_eV_per_angstrom": 0.108, "dopants": {"Mo": {"effective_coordination_number": 4.15, "oxygen_bond_angstrom": 1.802, "share_of_its_oxygens_on_Si": 0.11, "share_of_its_oxygens_on_Hf": 0.47}, "Ti": {"effective_coordination_number": 4.38, "oxygen_bond_angstrom": 1.867, "share_of_its_oxygens_on_Si": 0.12, "share_of_its_oxygens_on_Hf": 0.62}}, "Si_O_Si_bridges": 45, "oxygens_on_one_Si": 6, "O_O_bonds": 0}, "structure_from_the_learned_potentials": {"cell_angstrom": [10.5, 10.5, 30.0], "elements": "Si O O Si O O O O O O O O O O Si O O O O Si O Si O Si O O O Si O O Si O Si Si O O O O O Si O O Si Si Si Si Si O O O O O O Si Si O O O Si Si Si Si O O O O O O Si Si O O O O O Hf O O Hf Hf O O O Hf Hf O Hf O Hf O O Hf O O O O O O O O O O Hf Hf O Hf O Hf Hf Hf O O Hf O O O O O O O O Hf O O O O O O Hf O O Hf O Hf Hf O Hf O Hf Hf Hf O O O O Ti O O Mo O Mo O O O Ti O O Ti O O O Mo Mo O O O Ti O O O O O", "tags": "0110000011001011011111110101001001100110111010111110011011000011000001101222211212122212221112222212212111211111211122111211212112221111222121221111111111111111111111111111", "positions_angstrom": [[5.218, 5.362, 8.022], [1.936, 7.276, 19.037], [8.379, 3.912, 9.418], [4.324, 3.213, 6.133], [1.137, 1.319, 5.949], [6.629, 0.207, 6.151], [0.399, 10.289, 8.103], [4.559, 6.758, 7.463], [1.418, 6.312, 11.73], [3.24, 2.219, 12.433], [2.836, 3.386, 5.491], [2.194, 7.564, 6.679], [0.898, 8.176, 9.932], [7.838, 1.337, 8.269], [0.948, 2.84, 9.192], [9.6, 6.259, 10.157], [4.456, 1.588, 6.262], [5.104, 9.013, 12.921], [5.573, 3.903, 15.718], [0.165, 0.881, 13.454], [5.392, 5.296, 9.614], [4.373, 9.871, 9.449], [3.52, 0.361, 10.397], [6.796, 2.183, 11.927], [0.028, 6.51, 5.53], [9.977, 0.101, 12.216], [10.154, 7.907, 7.684], [0.234, 7.117, 10.992], [5.563, 3.87, 5.257], [4.366, 4.037, 7.556], [2.135, 2.897, 13.422], [4.326, 9.26, 6.31], [7.028, 4.199, 5.959], [9.593, 4.98, 9.167], [9.818, 7.992, 12.017], [3.38, 8.829, 8.675], [7.637, 2.713, 6.167], [5.495, 9.182, 10.391], [4.175, 2.968, 10.112], [1.472, 2.885, 6.228], [3.334, 6.92, 13.532], [9.168, 9.432, 9.903], [6.013, 9.763, 11.818], [0.607, 7.782, 6.361], [2.699, 5.777, 12.59], [0.201, 0.11, 6.482], [9.123, 9.392, 11.55], [6.107, 3.623, 11.606], [0.635, 2.397, 13.025], [7.357, 2.291, 13.416], [5.803, 0.886, 11.87], [1.792, 2.91, 7.819], [9.182, 0.542, 6.17], [4.884, 4.274, 10.768], [8.519, 2.276, 9.401], [9.522, 5.233, 7.58], [7.96, 1.831, 10.844], [1.728, 2.153, 10.385], [10.381, 8.952, 8.916], [7.81, 1.194, 6.667], [5.103, 0.162, 6.703], [3.623, 8.076, 7.25], [0.543, 4.355, 9.549], [10.073, 2.016, 9.096], [5.194, 0.178, 8.311], [0.514, 9.245, 5.646], [6.644, 5.122, 7.254], [0.252, 3.848, 5.754], [9.777, 5.136, 5.993], [3.233, 1.878, 10.842], [2.166, 4.513, 13.483], [8.309, 4.967, 5.271], [7.403, 4.523, 21.032], [5.423, 8.411, 22.918], [5.424, 5.692, 22.734], [1.926, 6.946, 24.316], [1.925, 5.692, 22.734], [6.076, 9.171, 15.324], [8.18, 2.234, 15.152], [5.421, 1.691, 24.307], [9.588, 6.863, 18.508], [3.671, 0.398, 24.672], [5.882, 10.22, 18.98], [7.172, 9.528, 23.204], [0.173, 4.283, 23.222], [1.92, 3.166, 22.925], [3.58, 3.207, 19.433], [7.169, 2.838, 24.741], [8.92, 1.691, 24.31], [8.922, 3.169, 22.929], [0.62, 6.001, 16.192], [1.84, 0.681, 20.645], [8.773, 4.542, 18.906], [7.172, 8.092, 24.738], [1.916, 0.442, 22.721], [8.926, 5.697, 22.74], [8.919, 0.444, 22.721], [1.924, 8.413, 22.918], [1.524, 0.569, 16.752], [0.17, 2.837, 24.743], [5.421, 0.44, 22.72], [3.862, 5.158, 11.646], [3.672, 4.281, 23.214], [8.932, 0.662, 20.655], [0.264, 3.79, 17.343], [5.463, 0.782, 20.661], [3.674, 8.094, 24.736], [1.889, 5.852, 20.648], [0.098, 3.18, 19.349], [8.904, 5.953, 20.509], [8.62, 4.034, 15.696], [3.816, 9.702, 20.935], [5.423, 6.944, 24.317], [1.966, 4.699, 18.949], [5.409, 2.306, 19.224], [0.159, 4.53, 20.909], [7.169, 0.396, 24.677], [3.676, 5.649, 24.689], [4.248, 0.804, 16.388], [7.176, 6.004, 16.92], [3.397, 4.428, 21.014], [3.673, 9.529, 23.2], [4.537, 8.158, 18.37], [2.513, 2.384, 14.924], [7.174, 5.649, 24.694], [8.861, 2.084, 19.109], [8.924, 8.415, 22.926], [0.176, 9.776, 21.021], [7.172, 3.295, 19.53], [5.423, 3.165, 22.922], [0.181, 5.65, 24.697], [1.919, 1.691, 24.308], [5.569, 4.634, 18.425], [9.257, 5.274, 17.074], [0.173, 8.448, 19.276], [0.136, 7.096, 20.837], [0.174, 9.531, 23.202], [0.168, 0.396, 24.677], [8.926, 6.948, 24.322], [5.937, 10.417, 16.935], [7.172, 4.283, 23.219], [7.427, 7.261, 20.188], [3.67, 2.838, 24.738], [0.177, 8.094, 24.736], [7.163, 9.816, 21.072], [2.08, 4.477, 17.091], [9.655, 1.027, 14.704], [0.116, 1.789, 20.917], [0.137, 7.702, 15.725], [3.613, 7.1, 20.83], [3.381, 8.366, 19.61], [7.586, 9.435, 12.041], [7.154, 8.682, 17.499], [0.414, 8.778, 17.082], [7.06, 7.693, 15.994], [1.978, 9.694, 19.21], [0.9, 8.181, 14.32], [7.283, 8.844, 19.424], [1.556, 0.188, 13.953], [5.482, 6.803, 15.363], [1.83, 2.113, 19.188], [2.63, 0.55, 15.514], [5.325, 5.228, 16.723], [8.937, 9.65, 19.198], [3.271, 9.24, 15.241], [3.63, 1.704, 20.865], [4.424, 8.164, 14.355], [3.242, 3.249, 17.349], [7.195, 1.834, 20.959], [7.192, 1.306, 16.57], [8.838, 7.46, 15.391], [3.551, 5.706, 16.679]]}, "structure_after_r2SCAN": {"cell_angstrom": [10.5, 10.5, 30.0], "elements": "Si O O Si O O O O O O O O O O Si O O O O Si O Si O Si O O O Si O O Si O Si Si O O O O O Si O O Si Si Si Si Si O O O O O O Si Si O O O Si Si Si Si O O O O O O Si Si O O O O O Hf O O Hf Hf O O O Hf Hf O Hf O Hf O O Hf O O O O O O O O O O Hf Hf O Hf O Hf Hf Hf O O Hf O O O O O O O O Hf O O O O O O Hf O O Hf O Hf Hf O Hf O Hf Hf Hf O O O O Ti O O Mo O Mo O O O Ti O O Ti O O O Mo Mo O O O Ti O O O O O", "tags": "0110000011001011011111110101001001100110111010111110011011000011000001101222211212122212221112222212212111211111211122111211212112221111222121221111111111111111111111111111", "positions_angstrom": [[5.218, 5.362, 8.022], [1.753, 6.932, 19.225], [8.371, 3.893, 9.412], [4.324, 3.213, 6.133], [1.137, 1.319, 5.949], [6.629, 0.207, 6.151], [0.399, 10.289, 8.103], [4.559, 6.758, 7.463], [1.364, 6.246, 11.755], [3.257, 2.13, 12.429], [2.836, 3.386, 5.491], [2.194, 7.564, 6.679], [0.88, 8.153, 9.942], [7.838, 1.337, 8.269], [0.945, 2.843, 9.195], [9.572, 6.242, 10.157], [4.456, 1.588, 6.262], [5.11, 8.944, 12.957], [5.514, 3.651, 15.786], [0.123, 0.775, 13.498], [5.397, 5.26, 9.614], [4.373, 9.862, 9.443], [3.481, 0.326, 10.378], [6.763, 2.135, 11.937], [0.028, 6.51, 5.53], [9.932, 0.054, 12.231], [10.154, 7.907, 7.684], [0.213, 7.086, 10.998], [5.563, 3.87, 5.257], [4.366, 4.037, 7.556], [2.157, 2.772, 13.441], [4.326, 9.26, 6.31], [7.028, 4.199, 5.959], [9.576, 4.968, 9.163], [9.798, 7.957, 12.026], [3.38, 8.829, 8.675], [7.637, 2.713, 6.167], [5.462, 9.144, 10.399], [4.227, 2.883, 10.087], [1.472, 2.885, 6.228], [3.345, 6.78, 13.494], [9.16, 9.415, 9.901], [5.985, 9.702, 11.833], [0.607, 7.782, 6.361], [2.656, 5.66, 12.566], [0.201, 0.11, 6.482], [9.098, 9.348, 11.545], [6.073, 3.584, 11.637], [0.655, 2.265, 13.079], [7.317, 2.213, 13.432], [5.778, 0.829, 11.875], [1.792, 2.91, 7.819], [9.182, 0.542, 6.17], [4.876, 4.217, 10.746], [8.514, 2.259, 9.415], [9.522, 5.233, 7.58], [7.931, 1.817, 10.852], [1.748, 2.202, 10.397], [10.381, 8.952, 8.916], [7.81, 1.194, 6.667], [5.103, 0.162, 6.703], [3.623, 8.076, 7.25], [0.532, 4.357, 9.54], [10.078, 2.0, 9.141], [5.194, 0.178, 8.311], [0.514, 9.245, 5.646], [6.644, 5.122, 7.254], [0.252, 3.848, 5.754], [9.777, 5.136, 5.993], [3.24, 1.844, 10.829], [2.164, 4.388, 13.472], [8.309, 4.967, 5.271], [7.204, 4.155, 21.188], [5.19, 8.015, 23.08], [5.192, 5.296, 22.896], [1.694, 6.551, 24.477], [1.693, 5.297, 22.896], [6.047, 8.935, 15.395], [8.078, 2.076, 15.188], [5.188, 1.295, 24.469], [9.438, 6.535, 18.654], [3.439, 0.002, 24.834], [5.72, 9.983, 19.054], [6.94, 9.133, 23.366], [-0.059, 3.888, 23.383], [1.688, 2.77, 23.087], [3.314, 2.822, 19.613], [6.937, 2.443, 24.903], [8.687, 1.296, 24.472], [8.69, 2.774, 23.09], [0.574, 5.738, 16.409], [1.585, 0.328, 20.812], [8.548, 4.21, 19.021], [6.94, 7.697, 24.9], [1.684, 0.047, 22.882], [8.694, 5.302, 22.902], [8.687, 0.048, 22.883], [1.692, 8.018, 23.079], [1.517, 0.329, 16.764], [-0.062, 2.442, 24.905], [5.189, 0.045, 22.882], [3.772, 5.055, 11.562], [3.44, 3.885, 23.376], [8.684, 0.294, 20.815], [0.11, 3.533, 17.538], [5.251, 0.427, 20.808], [3.442, 7.699, 24.898], [1.679, 5.493, 20.823], [-0.171, 2.812, 19.483], [8.689, 5.588, 20.668], [8.56, 3.844, 15.75], [3.677, 9.314, 21.118], [5.191, 6.549, 24.478], [1.873, 4.397, 19.109], [5.17, 2.01, 19.435], [-0.06, 4.155, 21.034], [6.937, 0.001, 24.838], [3.444, 5.254, 24.851], [4.228, 0.546, 16.393], [7.034, 5.736, 17.038], [3.166, 4.032, 21.202], [3.441, 9.134, 23.362], [4.47, 7.715, 18.726], [2.54, 2.2, 14.928], [6.941, 5.254, 24.856], [8.626, 1.717, 19.25], [8.691, 8.02, 23.088], [-0.06, 9.408, 21.19], [6.955, 2.957, 19.673], [5.191, 2.77, 23.084], [-0.052, 5.255, 24.859], [1.687, 1.295, 24.47], [5.521, 4.279, 18.497], [9.125, 5.012, 17.225], [-0.01, 8.104, 19.463], [-0.086, 6.726, 21.013], [-0.058, 9.136, 23.364], [-0.064, 0.001, 24.839], [8.693, 6.552, 24.484], [5.904, 10.192, 17.009], [6.94, 3.888, 23.381], [7.241, 6.903, 20.302], [3.438, 2.443, 24.9], [-0.055, 7.698, 24.898], [6.896, 9.434, 21.213], [1.958, 4.19, 17.275], [9.594, 0.931, 14.733], [-0.141, 1.422, 21.072], [0.055, 7.426, 15.956], [3.352, 6.729, 21.118], [3.212, 7.974, 19.86], [7.561, 9.376, 12.029], [6.978, 8.389, 17.613], [0.274, 8.535, 17.301], [6.931, 7.413, 16.094], [1.814, 9.335, 19.427], [0.788, 7.962, 14.552], [7.034, 8.489, 19.546], [1.481, 0.014, 13.992], [5.343, 6.581, 15.481], [1.567, 1.763, 19.346], [2.605, 0.363, 15.51], [5.228, 4.936, 16.841], [8.706, 9.28, 19.368], [3.24, 9.042, 15.196], [3.383, 1.301, 21.014], [4.422, 8.002, 14.356], [3.062, 2.901, 17.506], [6.977, 1.472, 21.113], [7.138, 1.091, 16.623], [8.77, 7.097, 15.641], [3.446, 5.39, 16.844]]}, "run_times": ["melt and quench of 2 cells with the learned potential PET-MAD, 64 runs (172 atoms): 2,129 to 6,232 s each on 4 vCPUs (AMD EPYC, Intel Xeon).", "r²SCAN relaxation, 128 runs (172 atoms): 163 to 1,168 s each on 16 vCPUs (AMD EPYC, Intel Xeon).", "HSE06 single point, 4 runs (172 atoms): 788 to 1,011 s each on 16 vCPUs (AMD EPYC)."]}